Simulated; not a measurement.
{"material": "amorphous Ti₈₅Bi₁₅ oxide", "nominal_atomic_percent": {"Bi": 5.13, "O": 65.81, "Ti": 29.06}, "how_its_cells_were_made": "The learned potential PET-MAD-S 1.6 cooled 6 melts of about 100 atoms (starting temperature 3100 to 3200 K) at 68 to 71 K/ps, with its pressure corrected to DFT's, to 45% of their starting temperature, and then to 300 K in a few ps. VASP, in r²SCAN+rVV10 without spin, then relaxed each glass's atoms and volume at 0 K. Springs kept the hot anions from pairing. So fast a quench leaves more disorder than a real glass has, and the composition may really crystallise or unmix.", "cell": "Number 4 of 6. One cell's values scatter about the glass's.", "atoms_in_the_cell": {"Bi": 4, "O": 64, "Ti": 29}, "structure": {"method": "A learned potential's quench, last relaxed in r²SCAN+rVV10 by our DFT code.", "cubic_cell_side_angstrom": 10.476, "positions_angstrom": {"Bi": [[5.11, 1.47, 7.83], [8.05, 2.37, 9.11], [7.48, 8.97, 9.99], [1.61, 2.57, 7.28]], "O": [[8.7, 0.23, 9.4], [5.01, 7.44, 10.4], [2.9, 8.57, 1.15], [2.69, 1.29, 5.4], [10.16, 4.13, 3.23], [7.2, 4.12, 5.3], [5.34, 2.19, 5.19], [5.32, 2.94, 2.05], [8.85, 0.13, 2.69], [9.56, 5.42, 5.53], [10.35, 0.1, 5.64], [8.61, 4.46, 7.65], [3.09, 6.16, 8.67], [1.06, 7.18, 10.05], [8.19, 5.62, 2.96], [6.82, 10.36, 1.1], [10.31, 7.02, 2.12], [9.0, 2.04, 7.14], [6.0, 5.82, 8.71], [1.08, 0.22, 0.63], [0.69, 9.41, 8.34], [4.95, 5.14, 6.36], [5.84, 8.35, 7.61], [8.57, 1.89, 4.77], [2.2, 3.53, 0.46], [9.53, 8.86, 0.51], [9.95, 4.95, 0.4], [1.47, 5.61, 4.13], [10.01, 7.88, 4.5], [9.09, 7.01, 8.97], [3.27, 8.67, 8.54], [6.97, 0.5, 7.26], [7.56, 6.61, 6.75], [1.8, 9.08, 5.5], [8.67, 8.98, 6.71], [2.62, 4.04, 5.68], [0.5, 7.14, 7.06], [5.55, 5.9, 1.93], [7.29, 9.91, 4.84], [3.03, 5.88, 1.59], [5.59, 0.69, 3.11], [2.75, 3.36, 2.97], [3.39, 7.06, 6.24], [0.67, 1.75, 3.52], [4.57, 4.49, 0.07], [7.64, 6.88, 0.59], [3.65, 7.18, 3.73], [3.13, 10.28, 3.49], [6.34, 7.3, 4.74], [5.65, 8.44, 2.49], [9.63, 2.6, 1.19], [0.31, 3.19, 5.66], [7.7, 2.95, 2.76], [7.34, 4.23, 0.37], [4.73, 9.7, 5.53], [3.56, 3.17, 8.29], [3.82, 0.74, 0.94], [0.31, 1.82, 9.28], [6.38, 3.16, 7.8], [1.11, 4.22, 8.74], [5.96, 1.56, 9.8], [8.06, 8.27, 2.85], [0.89, 9.64, 2.96], [4.8, 4.61, 3.86]], "Ti": [[2.44, 10.18, 1.66], [5.47, 1.31, 1.14], [3.45, 8.38, 5.07], [3.99, 4.33, 1.98], [9.21, 6.16, 7.32], [9.87, 6.83, 0.17], [6.9, 8.38, 6.14], [8.98, 3.46, 5.89], [1.38, 3.67, 4.08], [6.8, 6.91, 3.02], [6.51, 4.91, 7.09], [0.53, 3.39, 10.36], [9.85, 8.78, 2.46], [8.37, 0.47, 6.1], [6.15, 3.3, 3.99], [1.71, 7.71, 8.47], [9.33, 1.82, 2.96], [0.03, 10.46, 9.65], [1.39, 0.3, 4.5], [4.06, 7.33, 1.79], [6.89, 9.8, 2.93], [4.57, 7.38, 8.63], [4.36, 0.71, 4.59], [6.25, 5.71, 0.08], [10.46, 8.68, 6.05], [8.6, 4.25, 1.7], [3.07, 4.44, 9.45], [3.59, 5.47, 5.16], [10.18, 5.97, 3.85]]}}, "density": {"method": "The volume that VASP's r²SCAN+rVV10 gave after the learned potential's quench.", "known_error": "It was 4% from the measured density (root mean square) in 45 oxide glasses and dense films.", "g_per_cm3": 4.69}, "thermal_conductivity": {"method": "Calculated by the harmonic theory of Allen and Feldman, in r²SCAN+rVV10 without spin, by our plane-wave PAW DFT code. That relaxed the cell's atoms again at its volume, to 0.003 eV/Å, and found its force constants by perturbation theory, at 500 eV and Γ. They were interpolated to 4×4×4 wavevectors, with the long-ranged forces of the Born charges. A mode's diffusivity sums its couplings to the others by the heat flux, and we gave that sum's delta function a Gaussian's standard deviation of 1.2 meV, which is four spacings of the lower half of the modes. The modes have Bose–Einstein statistics, and the structure is frozen at every temperature. Anharmonicity, the long free paths of sound waves, any electrons' heat and a film's interfaces are left out.", "known_error": "It usually reads low, and it failed its check on films. For about 55 bulk oxide glasses at room temperature, it gave a median 0.8 of the measured value, and 0.65 to 1.1 for eight in ten. About a quarter of those were measured as diffusivities, which we multiplied by our own heat capacities. For 19 oxide and nitride films the median was 0.8 too, but that range was 0.5 to 1.6, and it predicted the changes between one laboratory's films no better than assuming none. In–Zn and In–Ga–Zn oxides read 0.45 to 0.75, and no oxide of Hf or Zr could be checked. Other temperatures are nearly unchecked, and the cold values can be much lower still, as Si₃N₄'s was at 100 K.", "cautions": ["Some of these results are doubtful; see the notes after them."], "at_300_k_w_per_m_k": 1.05, "along_x_y_and_z_at_300_k_w_per_m_k": [1.09, 1.04, 1.02], "by_temperature_w_per_m_k": {"100 K": 0.463, "150 K": 0.683, "200 K": 0.847, "250 K": 0.965, "300 K": 1.05, "400 K": 1.16, "500 K": 1.22, "600 K": 1.26}, "notes_on_the_results": {"cautions": ["In this cell, some interpolated modes away from Γ are imaginary, and are left out."]}}, "dielectric_response": {"method": "Perturbation theory in r²SCAN+rVV10 by our DFT code, on a shifted 2×2×2 mesh, with the ions' part from the harmonic modes at Γ. One soft mode can dominate that part in a cell.", "known_error": "These weren't themselves checked against measurements. In 356 oxide cells both constants were a median 2% above those of a method in VASP, whose static constant erred by about 25% against measured oxides. That one was 1.6 to 1.8 times too high for five of nine films with much La or Zr, and only 0.4 to 0.6 of the four highest measured constants, those of Nb₂O₅, SrTa₂O₆, LaLuO₃ and a bismuth borate.", "electronic_dielectric_constant": 5.66, "static_dielectric_constant": 41.9, "mean_born_charges_e": {"Bi": 4.75, "O": -2.73, "Ti": 5.36}}, "run_times": ["r²SCAN+rVV10 relaxation, perturbation theory with a field and Allen–Feldman sums in our DFT code (97 atoms): 529 s on 16 vCPUs (AMD EPYC)."]}